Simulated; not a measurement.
{"formula": "Sr3PdPt6B2", "space_group": "R-3m", "property": "relaxed structure and formation energy", "method": {"name": "r²SCAN", "program": "our DFT code", "known_error": "On alloys and other crystals with few anions or none in our tests, it missed measured formation enthalpies by 0.05 eV per atom and volumes by 1.5% on average. Its competing phases and elements may have used any of our builds. Put on one zero, their energies agreed within 0.13 meV per atom in nine of ten, but about one magnetic run in fifty ended in another state."}, "notes": ["A learned potential took the relaxation's first steps, and DFT finished it. No distortion of lower symmetry was looked for, except any that an order of spins or orbitals brings, so the crystal may be unstable against one.", "The values with spin–orbit coupling rest on a further run, with no atom moved. All the others leave it out. In our tests on six compounds, our DFT code and VASP differed by 0.01 eV per atom on average in the coupling's effect on the formation energy.", "The hull is built from a list of measured and predicted phases of these elements, in the same method. Most of those were relaxed by a learned potential and then loosely by DFT, which in a few left the potential's cell as it was.", "In our tests the cohesive energies of 22 transition metals missed by 0.4 eV per atom on average, and a compound carries its elements' errors in proportion.", "The states at the Fermi level are averaged over about 0.1 eV.", "A label such as Sr1 counts that element's sites, in the structure's order.", "Our list of phases has no other structure of this formula, so none was compared."], "structure": {"cell": {"a": 5.595, "c": 23.188}, "sites": [["Sr", "3a", 0, 0, 0], ["Sr", "6c", 0, 0, 0.1434], ["Pd", "3b", 0, 0, 0.5], ["Pt", "18h", 0.1655, 0.8345, 0.3979], ["B", "6c", 0, 0, 0.3313]], "relaxed_in": "r²SCAN", "before_relaxation": {"source": "a calculated one from the Open Quantum Materials Database", "space_group": "R-3m", "cell": {"a": 5.634, "c": 23.333}, "sites": [["Sr", "3a", 0, 0, 0], ["Sr", "6c", 0, 0, 0.1437], ["Pd", "3b", 0, 0, 0.5], ["Pt", "18h", 0.1656, 0.8344, 0.3978], ["B", "6c", 0, 0, 0.3314]]}}, "values": {"formation_energy_eV_per_atom": -0.831, "energy_above_hull_meV_per_atom": 0, "cohesive_energy_eV_per_atom": 5.49, "band_gap_eV": 0.0, "states_at_fermi_level_per_eV_per_atom": 0.17, "unenhanced_sommerfeld_coefficient_mJ_per_K2_per_mol_of_atoms": 0.4, "density_g_per_cm3": 12.37, "volume_Å3_per_atom": 17.46, "magnetic_order": "none", "formation_energy_with_spin_orbit_eV_per_atom": -0.802, "band_gap_with_spin_orbit_eV": 0.0, "states_at_fermi_level_with_spin_orbit_per_eV_per_atom": 0.19, "dimensions_of_bonding": 3, "is_polar": false, "nearest_neighbours_Å": {"Pt–B": 2.18, "Pd–Pt": 2.86, "Sr–Pt": 3.17, "Sr–Pd": 3.27}, "neighbours": {"Sr1": "12 Pt at 3.17 Å, 6 B at 3.23 Å and 2 Sr at 3.32 Å", "Sr2": "3 Pd at 3.27 Å, 4 Sr (1 at 3.32 and 3 at 3.41 Å) and 9 Pt (3 at 3.33 and 6 at 3.34 Å)", "Pd": "6 Pt at 2.86 Å and 6 Sr at 3.27 Å [icosahedron]", "Pt": "2 B at 2.18 and 2.22 Å (94° apart), 5 Pt (2 at 2.78, 2 at 2.82 and 1 at 2.99 Å), 1 Pd at 2.86 Å and 5 Sr (2 at 3.17, 1 at 3.33 and 2 at 3.34 Å)", "B": "6 Pt (3 at 2.18 and 3 at 2.22 Å) and 3 Sr at 3.23 Å"}, "lowest_mixture_of_other_formulas": [{"formula": "Sr3Pt7B2", "space_group": "R-3m", "share_of_atoms": 0.797, "formation_energy_eV_per_atom": -0.859, "structure_is_from": "OQMD"}, {"formula": "SrPdPt", "space_group": "Imma", "share_of_atoms": 0.105, "formation_energy_eV_per_atom": -0.813, "structure_is_from": "OQMD"}, {"formula": "SrPd4B", "space_group": "Pnma", "share_of_atoms": 0.072, "formation_energy_eV_per_atom": -0.554, "structure_is_from": "the Materials Project"}, {"formula": "SrB6", "space_group": "Pm-3m", "share_of_atoms": 0.025, "formation_energy_eV_per_atom": -0.527, "structure_is_from": "the Materials Project"}], "energy_above_that_mixture_meV_per_atom": -7}, "notes_on_the_results": {"notes": ["The formation energy is relative to fcc Sr (ferromagnetic in r²SCAN, unlike the real metal; the moments lower that metal by about 8 meV per Sr atom), fcc Pd (ferromagnetic in r²SCAN, unlike the real metal; the moments lower that metal by about 10 meV per Pd atom), fcc Pt and α-rhombohedral B.", "The relaxed crystal is itself among the listed phases, one from OQMD.", "No lower state came from starting with parallel spins."]}, "run_times": {"relaxation_and_ground_state": ["The learned potential PET-MAD, first guess at the structure, which DFT may not use (12 atoms): 18 s on 4 vCPUs (AMD EPYC).", "Our DFT code, r²SCAN single point, 5 runs (12 atoms): from 10 s (49 k-points, spin-polarised) to 28 s (500 k-points) on 4 vCPUs (AMD EPYC), summing to 91 s.", "Our DFT code, r²SCAN relaxation (12 atoms, 196 k-points, 5 steps): 11 s on 16 vCPUs (AMD EPYC).", "Our DFT code, r²SCAN single point with band energies (12 atoms, 196 k-points, bands at 150 k-points): 11 s on 16 vCPUs (AMD EPYC).", "Our DFT code, r²SCAN single point with density of states (12 atoms, 108 k-points, 864-point k-mesh for the density of states): 11 s on 16 vCPUs (AMD EPYC).", "Our DFT code, r²SCAN+SOC single point with density of states (12 atoms, 108 k-points, 864-point k-mesh for the density of states): 29 s on 16 vCPUs (AMD EPYC).", "Together these used 24 vCPU-minutes."]}}